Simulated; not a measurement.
{"formula": "Mg6Cu16Si7", "space_group": "Fm-3m", "property": "phonon-limited electrical resistivity", "method": {"name": "Harmonic phonons and their coupling to the electrons by linear response in r²SCAN, without spin–orbit coupling, and then the Boltzmann equation, whose result our own script scales to the converged plasma energy", "program": "dft", "known_error": "In our tests it gave 0.35 to 1.6 times the measured resistivities of 37 compounds, and typically 0.85 times."}, "notes": ["The mesh of phonons stands for a supercell 12 Å wide. The electrons' smearing of 0.4 eV, with which the phonons were calculated, can hide a weak charge-density wave. For the sums over the Fermi surface, the phonons and their coupling were interpolated onto a much denser mesh.", "The wire is a square one along an edge of the cubic cell, whose walls scatter every electron diffusely. Wires in other directions may differ: in our two tests on cubic metals, they gave up to 7% more in NiAl, and about twice as much in ReO₃.", "In our tests on 20 superconductors, λ in r²SCAN was typically 1.5 times the value inferred from experiment."], "caution": "Some of these results are doubtful; see the notes after them.", "values": {"resistivity_300K_microohm_cm": 12, "resistivity_rise_300K_percent_per_K": 0.38, "resistivity_77K_microohm_cm": 1.5, "resistivity_of_8nm_wire_along_best_of_three_axes_300K_microohm_cm": 39, "current_weighted_mean_free_path_300K_nm": 18, "drude_lifetime_300K_fs": 20, "electronic_thermal_conductivity_by_wiedemann_franz_300K_W_per_m_K": 63, "plasma_energy_eV": 4.5, "root_mean_square_fermi_speed_1e6_m_per_s": 0.75, "states_of_both_spins_at_fermi_level_per_eV_per_atom": 0.18, "electron_phonon_coupling_lambda": 0.22, "transport_electron_phonon_coupling": 0.22, "phonon_energy_below_which_half_of_the_transport_coupling_lies_meV": 19, "phonon_energy_below_which_half_of_the_resistivity_at_77K_lies_meV": 15}, "structure": {"cell": {"a": 11.584}, "sites": [["Mg", "24e", 0.2965, 0, 0], ["Cu", "32f", 0.1201, 0.1201, 0.1201], ["Cu", "32f", 0.3319, 0.3319, 0.3319], ["Si", "4a", 0, 0, 0], ["Si", "24d", 0, 0.25, 0.25]], "relaxed_in": "r²SCAN", "starting_structure": "a measured one from the Crystallography Open Database"}, "ground_state": {"method": "r²SCAN", "program": "dft", "energy_above_hull_meV_per_atom": 0, "magnetic_order": "none"}, "notes_on_the_results": {"notes": ["In μΩ cm, the resistivity is 1207 times the transport coupling, λ_tr, over the square of the plasma energy in eV, times 0.93 for how fully 300 K excites the phonons, and times 0.97 for the rest: the current favours the states that scatter least, and the bands change within kT of the Fermi level. The rise with temperature and the value at 77 K are by Ziman's formula, which at 77 K lay 10 to 80% above the full Boltzmann equation in our tests.", "The mean free path isn't scaled to the converged plasma energy, and its convergence with the mesh for the Fermi surface wasn't checked. With an eighth of the points on the mesh for the Fermi surface, the resistivity comes out within 1%, and the wire's differs by 5%. The full mesh's density of states is within 3% of the converged one. The phonons' own mesh wasn't refined. At q = (0.5, 0.5, 0.5) in the reciprocal axes of the cell that is given, where a distortion would double the primitive cell, the phonons are merely interpolated, so an instability there could be missed."]}, "run_times": {"this_property": ["r²SCAN single point, 2 runs (29 atoms): 11 s (3×3×3 k-mesh) and 29 s (6×6×6 k-mesh) on 4 vCPUs (AMD EPYC).", "r²SCAN relaxation (29 atoms, 5×5×5 k-mesh, 2 steps): 10 s on 16 vCPUs (AMD EPYC).", "r²SCAN DFPT electron–phonon coupling with its ground state, Boltzmann resistivity and Eliashberg equations (29 atoms, 108 k-points, 4-point q-mesh, 2,048-point fine k- and q-mesh): 6.2 h on 60 vCPUs (Intel Xeon).", "Together these used 371 vCPU-hours."]}}